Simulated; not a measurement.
{"material": "amorphous Ga₂₀Si₁₆Ge₁₄S₅₀", "nominal_atomic_percent": {"Ga": 20.0, "Ge": 14.0, "S": 50.0, "Si": 16.0}, "how_its_cells_were_made": "A learned potential (a NEP) cooled 6 melts of about 100 atoms (starting temperature 1200 K) at 0.7 K/ps, under 0.3 GPa, and another, PET-MAD, annealed them. VASP, in r²SCAN+rVV10 without spin, then relaxed each glass's atoms and volume at 0 K. The melts were cooled under a load, which was chosen to bring six trial glasses near their measured densities. So fast a quench leaves more disorder than a real glass has, and the composition may really crystallise or unmix.", "cell": "Number 6 of 6. One cell's values scatter about the glass's.", "atoms_in_the_cell": {"Ga": 20, "Ge": 14, "S": 50, "Si": 16}, "structure": {"method": "A learned potential's quench, last relaxed in r²SCAN+rVV10 by our DFT code.", "cubic_cell_side_angstrom": 13.272, "positions_angstrom": {"Ga": [[5.92, 12.25, 8.96], [1.75, 7.23, 10.74], [3.83, 12.6, 6.16], [8.7, 5.57, 3.15], [3.75, 2.13, 8.84], [8.0, 3.46, 0.51], [2.19, 10.45, 9.54], [11.67, 10.32, 5.53], [4.74, 12.77, 11.0], [0.7, 1.48, 10.38], [8.24, 11.28, 4.91], [9.94, 9.03, 2.93], [3.22, 3.34, 1.44], [5.94, 9.74, 0.68], [7.58, 1.9, 4.87], [7.35, 7.14, 0.43], [7.97, 0.08, 2.01], [10.72, 2.68, 2.88], [12.56, 9.3, 1.58], [3.29, 2.6, 5.21]], "Ge": [[6.83, 2.76, 7.14], [5.44, 3.75, 12.2], [6.26, 1.67, 2.83], [1.19, 0.09, 1.6], [5.71, 3.84, 1.69], [4.01, 7.28, 11.96], [8.01, 10.98, 0.99], [4.18, 0.41, 2.97], [2.39, 8.96, 5.49], [2.31, 0.38, 4.56], [8.98, 9.19, 12.71], [1.95, 11.2, 0.44], [3.31, 10.93, 11.68], [3.31, 10.54, 7.38]], "S": [[12.23, 4.23, 1.69], [10.57, 8.25, 0.91], [3.22, 7.05, 0.77], [13.23, 6.91, 12.17], [9.9, 0.26, 11.78], [1.84, 2.31, 7.52], [12.56, 1.88, 3.97], [7.73, 8.12, 9.52], [12.69, 5.15, 4.92], [13.04, 8.43, 5.8], [9.5, 1.78, 1.15], [1.06, 8.51, 9.12], [4.56, 7.34, 7.81], [5.15, 4.14, 5.85], [5.04, 7.23, 3.69], [4.55, 4.22, 9.26], [9.32, 3.69, 4.35], [13.1, 11.7, 6.62], [3.26, 1.11, 0.96], [10.73, 10.99, 9.47], [2.17, 5.62, 6.81], [9.32, 4.9, 9.06], [12.28, 4.04, 7.77], [6.44, 0.1, 12.51], [7.88, 9.82, 3.08], [6.02, 6.08, 11.88], [2.21, 4.14, 3.41], [7.99, 0.36, 9.21], [11.31, 0.77, 8.48], [10.98, 7.53, 8.21], [1.39, 4.84, 10.09], [1.87, 10.79, 4.07], [5.99, 11.24, 5.44], [9.01, 0.04, 4.21], [5.21, 0.9, 7.53], [5.04, 9.33, 11.75], [7.79, 3.12, 11.45], [9.11, 5.41, 0.76], [11.52, 10.68, 3.23], [13.1, 1.04, 13.15], [4.8, 11.59, 2.31], [0.37, 7.51, 2.47], [9.56, 10.23, 6.35], [1.81, 4.09, 13.1], [11.76, 3.67, 11.79], [13.25, 10.32, 13.06], [3.3, 1.3, 10.84], [0.66, 12.25, 9.87], [10.29, 7.18, 4.22], [7.78, 6.91, 6.51]], "Si": [[6.54, 8.17, 7.73], [10.01, 12.95, 9.73], [0.11, 3.77, 3.47], [13.22, 3.13, 0.01], [5.72, 10.4, 7.41], [4.35, 8.38, 2.0], [12.5, 7.13, 4.18], [1.1, 4.25, 8.03], [6.44, 6.11, 2.48], [12.32, 12.13, 8.51], [4.21, 5.26, 7.46], [7.92, 0.94, 11.33], [12.67, 5.37, 10.9], [3.05, 10.31, 2.38], [11.35, 5.57, 8.96], [8.96, 6.87, 8.31]]}}, "density": {"method": "The volume that VASP's r²SCAN+rVV10 gave after the learned potential's quench.", "known_error": "It was about 4% under the measured density in 32 chalcogenide glasses and films.", "g_per_cm3": 3.17}, "thermal_conductivity": {"method": "Calculated by the harmonic theory of Allen and Feldman, in r²SCAN+rVV10 without spin, by our plane-wave PAW DFT code. That relaxed the cell's atoms again at its volume, to 0.003 eV/Å, and found its force constants by perturbation theory, at 420 eV and Γ. They were interpolated to 4×4×4 wavevectors, with the long-ranged forces of the Born charges. A mode's diffusivity sums its couplings to the others by the heat flux, and we gave that sum's delta function a Gaussian's standard deviation of 0.68 meV, which is four spacings of the lower half of the modes. The modes have Bose–Einstein statistics, and the structure is frozen at every temperature. Anharmonicity, the long free paths of sound waves, any electrons' heat and a film's interfaces are left out.", "known_error": "It usually reads low, and it failed its check on changes. For about 35 chalcogenide glasses and films at room temperature, it gave a median of about 0.75 of the measured value, and 0.6 to 1.15 for eight in ten. Most bulk selenides read about 0.7, as did Ge₂Sb₂Te₅, the best-measured film, while one laboratory's films and two Te-rich glasses mostly read high. It followed the changes among bulk Ge–Ga–Se glasses, but among like tellurides it did worse than assuming none. Other temperatures are unchecked, and many such glasses soften or crystallise below 600 K.", "at_300_k_w_per_m_k": 0.284, "along_x_y_and_z_at_300_k_w_per_m_k": [0.324, 0.298, 0.229], "by_temperature_w_per_m_k": {"100 K": 0.223, "150 K": 0.254, "200 K": 0.269, "250 K": 0.278, "300 K": 0.284, "400 K": 0.29, "500 K": 0.293, "600 K": 0.295}}, "dielectric_response": {"method": "Perturbation theory in r²SCAN+rVV10 by our DFT code, on one shifted k-point, with the ions' part from the harmonic modes at Γ. One soft mode can dominate that part in a cell.", "known_error": "These weren't checked against measurements, and defect levels in a quenched cell's gap can inflate them. In 99 chalcogenide cells the electronic constant was a median 6% above that of a method in VASP, and the static one 9%. In this cell, the program warned that the k-points may be too few for this response.", "electronic_dielectric_constant": 7.31, "static_dielectric_constant": 11.7, "mean_born_charges_e": {"Ga": 2.11, "Ge": 0.74, "S": -1.8, "Si": 2.34}}, "run_times": ["r²SCAN+rVV10 relaxation, perturbation theory with a field and Allen–Feldman sums in our DFT code (100 atoms): 767 s on 16 vCPUs (AMD EPYC)."]}